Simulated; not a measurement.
{"formula": "BaTi2O5", "space_group": "C2", "property": "Raman spectrum", "method": {"name": "harmonic modes at Γ, from force constants, Born charges and Raman tensors by perturbation theory in r²SCAN, with Placzek's formula for a powder's areas at 532 nm and 300 K, off resonance", "program": "The DFT code, with our own scripts for the modes, their symmetries and their areas", "known_error": "In our tests on 40 insulators, half of 110 measured Raman lines were met within 1.4%, and nine in ten within 7%; the line of largest area was the one that is measured strongest in 8 of 10 crystals (whose spectra we took from memory), and no efficiency was set against a measured one."}, "notes": ["Strongest means of largest area. Widths aren't calculated, and a narrow line may stand taller.", "Only a few kinds of bond are examined in naming a mode's motion, so it may also stretch others.", "Polar modes are given at their transverse frequencies, with only the Raman area that is scattered within about 15 cm⁻¹ of those. Their longitudinal and oblique waves scatter at other frequencies, and are left out of the lines, the total and the shares.", "The remaining notes are on the crystal's structure and ground state.", "The gap in r²SCAN is typically 20 to 30% too narrow, by our tests."], "caution": "Some of these results are doubtful; see the notes after them.", "structure": {"cell": {"a": 16.902, "b": 3.926, "c": 9.475, "beta": 102.98}, "sites": [["Ba", "2a", 0, 0, 0], ["Ba", "4c", 0.1317, 0.9979, 0.4836], ["Ti", "4c", 0.0387, 0.4714, 0.7095], ["Ti", "4c", 0.1665, 0.5054, 0.1955], ["Ti", "4c", 0.2064, 0.5098, 0.8729], ["O", "2b", 0, 0.51, 0.5], ["O", "4c", 0.035, 0.0162, 0.7093], ["O", "4c", 0.0577, 0.5111, 0.2111], ["O", "4c", 0.1084, 0.5051, 0.9263], ["O", "4c", 0.1525, 0.5059, 0.6858], ["O", "4c", 0.1753, 0.0065, 0.1627], ["O", "4c", 0.2109, 0.5032, 0.3776], ["O", "4c", 0.2352, 0.0073, 0.8991]], "relaxed_in": "r²SCAN", "starting_structure": "a measured one from the Crystallography Open Database"}, "values": {"lines_allowed_by_symmetry": 69, "strongest_line_cm-1": 566, "strongest_line_percent_of_area": 8, "strongest_line_efficiency_1e-9_per_cm_per_sr": 340, "total_efficiency_1e-9_per_cm_per_sr": 4100, "lines": [{"frequency_cm-1": 73, "symmetry": "B", "area_percent_of_strongest": 19, "kinetic_energy_and_motion": "Ba 82%"}, {"frequency_cm-1": 89, "symmetry": "A", "area_percent_of_strongest": "<1", "kinetic_energy_and_motion": "Ba 95%"}, {"frequency_cm-1": 90, "symmetry": "B", "area_percent_of_strongest": 17, "kinetic_energy_and_motion": "Ba 78%, Ti 17%"}, {"frequency_cm-1": 93, "symmetry": "B", "area_percent_of_strongest": 3, "kinetic_energy_and_motion": "Ba 92%"}, {"frequency_cm-1": 97, "symmetry": "A", "area_percent_of_strongest": "<1", "kinetic_energy_and_motion": "Ba 97%"}, {"frequency_cm-1": 100, "symmetry": "A", "area_percent_of_strongest": 11, "kinetic_energy_and_motion": "Ba 85%"}, {"frequency_cm-1": 109, "symmetry": "B", "area_percent_of_strongest": 1, "kinetic_energy_and_motion": "Ba 53%, O 25%, Ti 22%"}, {"frequency_cm-1": 120, "symmetry": "B", "area_percent_of_strongest": 8, "kinetic_energy_and_motion": "Ba 46%, O 46%"}, {"frequency_cm-1": 124, "symmetry": "A", "area_percent_of_strongest": 7, "kinetic_energy_and_motion": "Ti 45%, Ba 42%"}, {"frequency_cm-1": 131, "symmetry": "A", "area_percent_of_strongest": 6, "kinetic_energy_and_motion": "Ti 56%, O 38%"}, {"frequency_cm-1": 148, "symmetry": "B", "area_percent_of_strongest": 25, "kinetic_energy_and_motion": "Ti 79%, O 20%"}, {"frequency_cm-1": 155, "symmetry": "B", "area_percent_of_strongest": 14, "kinetic_energy_and_motion": "Ti 41%, O 40%, Ba 19%"}, {"frequency_cm-1": 156, "symmetry": "A", "area_percent_of_strongest": 17, "kinetic_energy_and_motion": "Ti 60%, O 29%"}, {"frequency_cm-1": 159, "symmetry": "B", "area_percent_of_strongest": 9, "kinetic_energy_and_motion": "Ti 57%, O 28%, Ba 15%"}, {"frequency_cm-1": 174, "symmetry": "B", "area_percent_of_strongest": 9, "kinetic_energy_and_motion": "O 60%, Ti 29%"}, {"frequency_cm-1": 178, "symmetry": "A", "area_percent_of_strongest": 9, "kinetic_energy_and_motion": "Ti 55%, O 40%"}, {"frequency_cm-1": 186, "symmetry": "B", "area_percent_of_strongest": 6, "kinetic_energy_and_motion": "Ti 72%, O 25%"}, {"frequency_cm-1": 192, "symmetry": "A", "area_percent_of_strongest": "<1", "kinetic_energy_and_motion": "Ti 89%"}, {"frequency_cm-1": 203, "symmetry": "B", "area_percent_of_strongest": 90, "kinetic_energy_and_motion": "Ti 89%"}, {"frequency_cm-1": 207, "symmetry": "A", "area_percent_of_strongest": 7, "kinetic_energy_and_motion": "Ti 53%, O 45%"}, {"frequency_cm-1": 223, "symmetry": "A", "area_percent_of_strongest": 3, "kinetic_energy_and_motion": "O 77%, Ti 20%"}, {"frequency_cm-1": 231, "symmetry": "A", "area_percent_of_strongest": 11, "kinetic_energy_and_motion": "O 58%, Ti 40%"}, {"frequency_cm-1": 233, "symmetry": "B", "area_percent_of_strongest": 24, "kinetic_energy_and_motion": "O 86%"}, {"frequency_cm-1": 261, "symmetry": "B", "area_percent_of_strongest": 6, "kinetic_energy_and_motion": "O 87%"}, {"frequency_cm-1": 265, "symmetry": "A", "area_percent_of_strongest": 4, "kinetic_energy_and_motion": "O 94%"}, {"frequency_cm-1": 270, "symmetry": "B", "area_percent_of_strongest": 25, "kinetic_energy_and_motion": "O 84%, Ti 15%"}, {"frequency_cm-1": 275, "symmetry": "A", "area_percent_of_strongest": 49, "kinetic_energy_and_motion": "O 73%, Ti 26%"}, {"frequency_cm-1": 278, "symmetry": "B", "area_percent_of_strongest": 31, "kinetic_energy_and_motion": "O 87%"}, {"frequency_cm-1": 279, "symmetry": "A", "area_percent_of_strongest": 19, "kinetic_energy_and_motion": "O 74%, Ti 26%; stretches Ti–O"}, {"frequency_cm-1": 290, "symmetry": "A", "area_percent_of_strongest": 19, "kinetic_energy_and_motion": "O 84%, Ti 15%"}, {"frequency_cm-1": 303, "symmetry": "B", "area_percent_of_strongest": 15, "kinetic_energy_and_motion": "O 78%, Ti 22%"}, {"frequency_cm-1": 305, "symmetry": "A", "area_percent_of_strongest": 13, "kinetic_energy_and_motion": "O 78%, Ti 21%"}, {"frequency_cm-1": 306, "symmetry": "B", "area_percent_of_strongest": 24, "kinetic_energy_and_motion": "O 92%"}, {"frequency_cm-1": 316, "symmetry": "A", "area_percent_of_strongest": 42, "kinetic_energy_and_motion": "O 74%, Ti 26%"}, {"frequency_cm-1": 320, "symmetry": "B", "area_percent_of_strongest": 14, "kinetic_energy_and_motion": "O 71%, Ti 28%"}, {"frequency_cm-1": 323, "symmetry": "A", "area_percent_of_strongest": 4, "kinetic_energy_and_motion": "O 94%"}, {"frequency_cm-1": 330, "symmetry": "B", "area_percent_of_strongest": 9, "kinetic_energy_and_motion": "O 83%, Ti 17%"}, {"frequency_cm-1": 334, "symmetry": "B", "area_percent_of_strongest": 15, "kinetic_energy_and_motion": "O 73%, Ti 27%"}, {"frequency_cm-1": 337, "symmetry": "A", "area_percent_of_strongest": 71, "kinetic_energy_and_motion": "O 78%, Ti 22%"}, {"frequency_cm-1": 345, "symmetry": "A", "area_percent_of_strongest": 10, "kinetic_energy_and_motion": "O 82%, Ti 18%"}, {"frequency_cm-1": 348, "symmetry": "A", "area_percent_of_strongest": 15, "kinetic_energy_and_motion": "O 70%, Ti 30%"}, {"frequency_cm-1": 353, "symmetry": "B", "area_percent_of_strongest": 7, "kinetic_energy_and_motion": "O 51%, Ti 49%"}, {"frequency_cm-1": 360, "symmetry": "B", "area_percent_of_strongest": 2, "kinetic_energy_and_motion": "O 86%"}, {"frequency_cm-1": 372, "symmetry": "A", "area_percent_of_strongest": 21, "kinetic_energy_and_motion": "O 91%; stretches Ti–O"}, {"frequency_cm-1": 375, "symmetry": "A", "area_percent_of_strongest": 17, "kinetic_energy_and_motion": "O 79%, Ti 21%"}, {"frequency_cm-1": 400, "symmetry": "B", "area_percent_of_strongest": 2, "kinetic_energy_and_motion": "O 93%"}, {"frequency_cm-1": 410, "symmetry": "A", "area_percent_of_strongest": 13, "kinetic_energy_and_motion": "Ti 51%, O 49%"}, {"frequency_cm-1": 414, "symmetry": "B", "area_percent_of_strongest": 20, "kinetic_energy_and_motion": "O 97%; stretches Ti–O"}, {"frequency_cm-1": 422, "symmetry": "B", "area_percent_of_strongest": 2, "kinetic_energy_and_motion": "O 54%, Ti 44%"}, {"frequency_cm-1": 427, "symmetry": "A", "area_percent_of_strongest": 9, "kinetic_energy_and_motion": "O 87%"}, {"frequency_cm-1": 455, "symmetry": "B", "area_percent_of_strongest": "<1", "kinetic_energy_and_motion": "O 81%, Ti 19%"}, {"frequency_cm-1": 480, "symmetry": "A", "area_percent_of_strongest": 23, "kinetic_energy_and_motion": "O 94%; stretches Ti–O"}, {"frequency_cm-1": 481, "symmetry": "A", "area_percent_of_strongest": 10, "kinetic_energy_and_motion": "O 64%, Ti 36%"}, {"frequency_cm-1": 500, "symmetry": "B", "area_percent_of_strongest": 6, "kinetic_energy_and_motion": "O 97%; stretches Ti–O"}, {"frequency_cm-1": 524, "symmetry": "A", "area_percent_of_strongest": 2, "kinetic_energy_and_motion": "O 100%; stretches Ti–O"}, {"frequency_cm-1": 527, "symmetry": "A", "area_percent_of_strongest": 14, "kinetic_energy_and_motion": "O 71%, Ti 28%; stretches Ti–O"}, {"frequency_cm-1": 537, "symmetry": "B", "area_percent_of_strongest": 18, "kinetic_energy_and_motion": "O 68%, Ti 32%; stretches Ti–O"}, {"frequency_cm-1": 549, "symmetry": "B", "area_percent_of_strongest": 6, "kinetic_energy_and_motion": "O 91%; stretches Ti–O"}, {"frequency_cm-1": 566, "symmetry": "A", "area_percent_of_strongest": 100, "kinetic_energy_and_motion": "O 94%; stretches Ti–O"}, {"frequency_cm-1": 574, "symmetry": "B", "area_percent_of_strongest": 54, "kinetic_energy_and_motion": "O 100%; stretches Ti–O"}, {"frequency_cm-1": 591, "symmetry": "B", "area_percent_of_strongest": 23, "kinetic_energy_and_motion": "O 88%; stretches Ti–O"}, {"frequency_cm-1": 644, "symmetry": "B", "area_percent_of_strongest": 4, "kinetic_energy_and_motion": "O 76%, Ti 24%; stretches Ti–O"}, {"frequency_cm-1": 651, "symmetry": "A", "area_percent_of_strongest": 49, "kinetic_energy_and_motion": "O 78%, Ti 21%; stretches Ti–O"}, {"frequency_cm-1": 692, "symmetry": "B", "area_percent_of_strongest": 2, "kinetic_energy_and_motion": "O 92%; stretches Ti–O"}, {"frequency_cm-1": 702, "symmetry": "A", "area_percent_of_strongest": 22, "kinetic_energy_and_motion": "O 93%; stretches Ti–O"}, {"frequency_cm-1": 755, "symmetry": "B", "area_percent_of_strongest": 3, "kinetic_energy_and_motion": "O 86%; stretches Ti–O"}, {"frequency_cm-1": 783, "symmetry": "A", "area_percent_of_strongest": 11, "kinetic_energy_and_motion": "O 80%, Ti 20%; stretches Ti–O"}, {"frequency_cm-1": 833, "symmetry": "B", "area_percent_of_strongest": "<1", "kinetic_energy_and_motion": "O 81%, Ti 19%; stretches Ti–O"}, {"frequency_cm-1": 885, "symmetry": "A", "area_percent_of_strongest": 60, "kinetic_energy_and_motion": "O 77%, Ti 23%; stretches Ti–O"}], "optical_modes_by_where_symmetry_allows_them": {"Raman and infrared": "34A + 35B"}, "mean_electronic_permittivity": 4.89}, "ground_state": {"method": "r²SCAN", "program": "dft", "energy_above_hull_meV_per_atom": 5, "magnetic_order": "none"}, "notes_on_the_results": {"notes": ["The line at 203 cm⁻¹ is 90% as strong as the strongest, so a small error could make them change places.", "In the vibration at 566 cm⁻¹, with the largest move of an atom taken as 0.1 Å, the first-order changes of length include −0.01 to +0.12 Å for Ti–O (1.72 to 2.06 Å long, and changing most at 1.79) and −0.02 to +0.03 Å for Ba–O (2.68 to 3.03 Å long, and changing most at 3.03).", "For the three strongest lines, the sites with at least 15% of the kinetic energy are: O2 (80%) in the A line at 566 cm⁻¹; Ti3 (56%) and Ti2 (33%) in the B line at 203 cm⁻¹; O1 (61%) and Ti1 (21%) in the A line at 337 cm⁻¹. An element's sites are numbered in the structure's order.", "A separate calculation of its harmonic spectrum, by frozen waves, found no imaginary mode at its own wavevectors."]}, "run_times": {"this_property": ["r²SCAN DFPT Γ-point phonons, permittivity and Born charges with their ground state (24 atoms, 36 k-points, further k-points of its own for the field's response): 4.3 min on 16 vCPUs (AMD EPYC).", "r²SCAN DFPT Raman tensors and χ⁽²⁾ with their ground state (24 atoms, 32 k-points, 256-point k-mesh for the density and further k-points of its own for the field's response): 3.4 min on 16 vCPUs (AMD EPYC).", "Together these used 2.1 vCPU-hours."]}}